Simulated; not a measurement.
{"formula": "Zr2Ta4Al3C3", "space_group": "C2/c", "property": "orbital make-up of the electronic states", "method": {"name": "r²SCAN, with Löwdin's projections of the states", "program": "our DFT code", "known_error": "In our tests on 61 crystals, our DFT code and VASP agreed within 0.05 eV on a centre and 1 point on a share nine times in ten, but another choice of orbitals often changes a share by 10 to 60% of itself, and typically moves a centre by 0.1 eV, or by 0.3 for an early metal's d and 0.7 for a metal's p."}, "notes": ["Our DFT code projects the states on free atoms' orbitals, made orthogonal by Löwdin's method, and our own script averages over energy, so counts and shares are approximate.", "A shell's centre is the mean energy of the middle 80% of its filled states, over all its element's atoms, and its marks are the means around their 10% and 90% points. Its count includes its share of the bonds, so a formally empty shell has one too.", "Energies are from the Fermi level, and states are counted down to −17 eV. A shell may have gaps between its marks, so its centre is a mean and needn't be a level. Weight in a distant band can pull a mark far out, and the centre too.", "Densities of states are of both spins, and are converged to about 5%, except beside narrow peaks and in dips. Those at the Fermi level are averaged over about 0.1 eV, so beside a steep edge they take in its tail.", "The rest of the states lies in shells that aren't named, such as most elements' outer s, or in no orbital, as between the atoms. Most metals' empty p shells aren't projected on, so their neighbours' counts and shares take in part of that weight.", "These states are calculated without spin–orbit coupling, which would split Ta 5d."], "structure": {"cell": {"a": 9.477, "b": 5.463, "c": 14.357, "beta": 103.01}, "sites": [["Zr", "8f", 0.0443, 0.0811, 0.8934], ["Ta", "8f", 0.1112, 0.409, 0.0825], ["Ta", "8f", 0.2255, 0.4201, 0.4175], ["Al", "4e", 0, 0.4521, 0.25], ["Al", "8f", 0.2315, 0.1458, 0.2513], ["C", "4c", 0.25, 0.25, 0], ["C", "8f", 0.0838, 0.2512, 0.5001]], "relaxed_in": "r²SCAN", "starting_structure": "a calculated one from the Open Quantum Materials Database"}, "values": {"filled_shells": {"Zr 4d": {"electrons_per_atom": 2.9, "centre_eV": -2.71, "lower_mark_eV": -7.3, "upper_mark_eV": -0.5}, "Ta 5d": {"electrons_per_atom": 3.9, "centre_eV": -3.36, "lower_mark_eV": null, "upper_mark_eV": -0.7}, "Al 3p": {"electrons_per_atom": 2.4, "centre_eV": -3.33, "lower_mark_eV": -7.1, "upper_mark_eV": -1.3}, "C 2p": {"electrons_per_atom": 3.2, "centre_eV": -4.57, "lower_mark_eV": -6.2, "upper_mark_eV": -2.9}}, "states_at_the_fermi_level_per_eV_per_atom": 0.35, "mean_states_per_eV_per_atom_in_ranges_from_the_fermi_level": {"−1.5 to 0 eV": 0.36, "−0.3 to 0 eV": 0.32, "0 to 0.3 eV": 0.31, "0 to 1.5 eV": 0.42}, "shares_at_the_fermi_level_percent": {"Ta 5d": 51, "Zr 4d": 25, "Al 3p": 9, "C 2p": 6, "the rest": 9}, "states_at_the_fermi_level_per_eV_per_atom_of_its_element": {"Zr 4d": 0.52, "Ta 5d": 0.53, "Al 3p": 0.12, "C 2p": 0.082}}, "ground_state": {"method": "r²SCAN", "program": "our DFT code", "energy_above_hull_meV_per_atom": 0, "magnetic_order": "none"}, "notes_on_the_results": {"notes": ["Part of Ta 5d lies far down, among the s bands, which pull its lower mark down to −8.0 eV, so that isn't given as a value.", "Within 1.5 eV of the Fermi level the density of states, per eV and atom and averaged over about 0.1 eV, is highest (0.52) at +0.55 eV. Within 1.5 eV of the Fermi level it is lowest (0.29) at +0.15 eV."]}, "run_times": {"this_property": ["Our DFT code, r²SCAN single point with density of states (24 atoms, 8×8×8 k-mesh, 14×14×14 k-mesh for the density of states): 20 min on 16 vCPUs (AMD EPYC)."]}}